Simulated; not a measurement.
{"formula": "C12H13Cl3O", "space_group": "P2_1", "property": "relaxed structure and formation energy", "method": {"name": "r²SCAN+rVV10", "program": "dft", "known_error": "On molecular and organic crystals with hydrogen in our tests, none with a Hubbard U, it put 14 formation energies 0.1 eV per atom below their measured enthalpies, and made volumes 5% too small, on average. Its competing phases and elements may have used any of our builds. Put on one zero, their energies agreed within 0.13 meV per atom in nine of ten, but about one magnetic run in fifty ended in another state."}, "notes": ["The hull is built from a list of measured and predicted phases of these elements, in the same method. Most of those were relaxed by a learned potential and then loosely by DFT, which in a few left the potential's cell as it was.", "The formation energy leaves out zero-point energy, which matters with so much hydrogen.", "The cohesive energy is relative to free atoms, and not to free molecules.", "An organic compound can lie far above the hull and still keep, since its bonds change only over high barriers.", "The groups are judged by their atoms' distances, and leave out bonds to metals.", "A label such as C1 counts that element's sites, in the structure's order.", "The formation energy is relative to graphite, H₂ molecules, O₂ molecules and Cl₂ molecules.", "Our list of phases has no other structure of this formula, so none was compared.", "In a crystal of molecules, the gap in r²SCAN+rVV10 was typically 35 to 45% narrower than by G₀W₀ in our tests."], "structure": {"cell": {"a": 9.88, "b": 6.217, "c": 10.765, "beta": 112.51}, "sites": [["C", "2a", 0.0092, 0, 0.3164], ["C", "2a", 0.1213, 0.8361, 0.3132], ["C", "2a", 0.1508, 0.4341, 0.7448], ["C", "2a", 0.2485, 0.5929, 0.7073], ["C", "2a", 0.2779, 0.9145, 0.3809], ["C", "2a", 0.2924, 0.1217, 0.0615], ["C", "2a", 0.3624, 0.2857, 0.1513], ["C", "2a", 0.3722, 0.9484, 0.0441], ["C", "2a", 0.3907, 0.7389, 0.3981], ["C", "2a", 0.4071, 0.5987, 0.7906], ["C", "2a", 0.4777, 0.4375, 0.8838], ["C", "2a", 0.4885, 0.773, 0.7737], ["H", "2a", 0.0364, 0.0459, 0.421], ["H", "2a", 0.1053, 0.6911, 0.3631], ["H", "2a", 0.1871, 0.4113, 0.8532], ["H", "2a", 0.1751, 0.1277, 0.0059], ["H", "2a", 0.2962, 0.0503, 0.325], ["H", "2a", 0.2877, 0.9747, 0.4795], ["H", "2a", 0.299, 0.4205, 0.1637], ["H", "2a", 0.3166, 0.8209, 0.9749], ["H", "2a", 0.3669, 0.5973, 0.4465], ["H", "2a", 0.3921, 0.6909, 0.3011], ["H", "2a", 0.4175, 0.3002, 0.8976], ["H", "2a", 0.4323, 0.8977, 0.7023], ["H", "2a", 0.5005, 0.7951, 0.4605], ["O", "2a", 0.1934, 0.708, 0.6093], ["Cl", "2a", 0.0215, 0.245, 0.2308], ["Cl", "2a", 0.0842, 0.7512, 0.1415], ["Cl", "2a", 0.1766, 0.1777, 0.6776]], "relaxed_in": "r²SCAN+rVV10", "before_relaxation": {"source": "a measured one from the Crystallography Open Database", "space_group": "P2_1", "cell": {"a": 9.862, "b": 6.363, "c": 11.405, "beta": 112.45}, "sites": [["C", "2a", 0.0085, 0, 0.3215], ["C", "2a", 0.1199, 0.839, 0.3179], ["C", "2a", 0.1512, 0.4336, 0.7363], ["C", "2a", 0.252, 0.5897, 0.7053], ["C", "2a", 0.2778, 0.9154, 0.3798], ["C", "2a", 0.2955, 0.1302, 0.0605], ["C", "2a", 0.3626, 0.2841, 0.1479], ["C", "2a", 0.3749, 0.9628, 0.0461], ["C", "2a", 0.3905, 0.7456, 0.3951], ["C", "2a", 0.4088, 0.5996, 0.7901], ["C", "2a", 0.4763, 0.4477, 0.8803], ["C", "2a", 0.4908, 0.7688, 0.7768], ["H", "2a", 0.0313, 0.0357, 0.4106], ["H", "2a", 0.1099, 0.7154, 0.3652], ["H", "2a", 0.1822, 0.4211, 0.8285], ["H", "2a", 0.1959, 0.1398, 0.0109], ["H", "2a", 0.293, 0.028, 0.3288], ["H", "2a", 0.2931, 0.9728, 0.4627], ["H", "2a", 0.3086, 0.3989, 0.1562], ["H", "2a", 0.329, 0.8589, 0.9869], ["H", "2a", 0.3721, 0.629, 0.4403], ["H", "2a", 0.3841, 0.6997, 0.313], ["H", "2a", 0.4221, 0.3356, 0.8917], ["H", "2a", 0.4463, 0.8722, 0.7168], ["H", "2a", 0.4869, 0.8004, 0.4418], ["O", "2a", 0.201, 0.6989, 0.6119], ["Cl", "2a", 0.0202, 0.2362, 0.2408], ["Cl", "2a", 0.0823, 0.7568, 0.1576], ["Cl", "2a", 0.1765, 0.1865, 0.6715]]}}, "values": {"formation_energy_eV_per_atom": -0.184, "energy_above_hull_meV_per_atom": 159, "cohesive_energy_eV_per_atom": 4.66, "band_gap_eV": 3.31, "gap_is_direct": true, "least_direct_gap_eV": 3.31, "density_g_per_cm3": 1.52, "volume_Å3_per_atom": 10.53, "magnetic_order": "none", "covalent_groups_of_non_metals_per_formula_unit": {"C12H13Cl3O": 1}, "dimensions_of_bonding": 0, "is_polar": true, "nearest_neighbours_Å": {"C–H": 1.08, "C–O": 1.22, "C–C": 1.38, "C–Cl": 1.81}, "neighbours": {"C1, C2 and C3": "1 H at 1.09 Å, 2 C at 1.51 to 1.54 Å (C–C–C 111 to 117°) and 1 Cl at 1.81 to 1.82 Å", "C4": "1 O at 1.22 Å and 2 C at 1.48 and 1.54 Å", "C5": "2 H at 1.09 Å (107° apart) and 2 C at 1.52 Å (C–C–C 113°)", "C6, C7, C8, C11 and C12": "1 H at 1.08 Å and 2 C at 1.38 to 1.40 Å (C–C–C 120°)", "C9": "3 H at 1.09 Å and 1 C at 1.52 Å", "C10": "3 C (2 at 1.40 and 1 at 1.48 Å)", "H1, H2, H3, H4, H5, H6, H7, H8, H9, H10, H11, H12 and H13": "1 C at 1.08 to 1.09 Å", "O": "1 C at 1.22 Å", "Cl1, Cl2 and Cl3": "1 C at 1.81 to 1.82 Å"}, "lowest_mixture_of_other_formulas": [{"formula": "CH4", "space_group": "I-43m", "share_of_atoms": 0.345, "formation_energy_eV_per_atom": -0.258, "structure_is_from": "the Materials Project"}, {"formula": "C", "share_of_atoms": 0.345}, {"formula": "(H3O)Cl", "space_group": "R3m", "share_of_atoms": 0.172, "formation_energy_eV_per_atom": -0.969, "structure_is_from": "the Materials Project"}, {"formula": "HCl", "space_group": "Cmc2_1", "share_of_atoms": 0.138, "formation_energy_eV_per_atom": -0.632, "structure_is_from": "the Materials Project"}], "energy_above_that_mixture_meV_per_atom": 159}, "measured": ["Measured at an unlisted temperature: a = 9.862 Å, b = 6.363 Å, c = 11.405 Å and β = 112.45° (Tan et al., Journal of the American Chemical Society, 2017; COD 4126175). The relaxed volume is 7.7% smaller. In the measured cell, the relaxed fractional coordinates put every atom but H within 0.20 Å of its measured place, and every H within 0.28 Å. A measured place of H is often rough, above all where it was found with X-rays, which hardly see H and put it too near the atom that it is bonded to."], "notes_on_the_results": {"notes": ["DFT reaches this structure both by itself and after a learned potential has taken the relaxation's first steps. No distortion of lower symmetry was looked for, except any that an order of spins or orbitals brings, so the crystal may be unstable against one.", "Its volume ends 8% smaller than in the measured structure from which it began. The calculation leaves out thermal and zero-point expansion.", "The strongest bonds, judged by their lengths, form separate C₁₂H₁₃OCl₃ groups, and the shortest contact between those is H–H at 2.20 Å. Between atoms other than H it is O–Cl at 3.03 Å.", "No moments survive from a start with parallel spins.", "The band gap is direct, at Γ. The conduction bands are as low at the zone-boundary point k = (0.5, 0, −0.5), to within 0.01 eV. Here k is in the reciprocal axes of the conventional cell."]}, "run_times": {"relaxation_and_ground_state": ["The learned potential PET-MAD, first guess at the structure, which DFT may not use (58 atoms): 46 s on 4 vCPUs (AMD EPYC).", "r²SCAN+rVV10 single point, 2 runs (58 atoms, 18 k-points, spin-polarised): 17 to 20 s each on 16 vCPUs (AMD EPYC).", "r²SCAN+rVV10 relaxation, 5 runs (58 atoms): from 8 s (12 k-points, 2 steps) to 52 s (18 k-points, 13 steps) on 16 vCPUs, summing to 2.2 min.", "r²SCAN+rVV10 single point with band energies, 2 runs (58 atoms, 16 k-points): 17 s (bands at 21 k-points) and 35 s (bands at 56 k-points) on 16 vCPUs (AMD EPYC).", "Together these used 63 vCPU-minutes."]}}